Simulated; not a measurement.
{"formula": "CsHgPO4", "space_group": "Pnma", "property": "relaxed structure and formation energy", "method": {"name": "r²SCAN", "program": "dft", "known_error": "On oxides and halides in our tests, it missed measured formation enthalpies by 0.07 eV per atom and volumes by 1% on average. Its competing phases and elements may have used any of our builds. Put on one zero, their energies agreed within 0.13 meV per atom in nine of ten, but about one magnetic run in fifty ended in another state."}, "notes": ["A learned potential took the relaxation's first steps, and DFT finished it. No distortion of lower symmetry was looked for, except any that an order of spins or orbitals brings, so the crystal may be unstable against one.", "The values with spin–orbit coupling rest on a further run, with no atom moved. All the others leave it out.", "The hull is built from a list of measured and predicted phases of these elements, in the same method. Most of those were relaxed by a learned potential and then loosely by DFT, which in a few left the potential's cell as it was.", "A label such as O1 counts that element's sites, in the structure's order.", "Our list of phases has no other structure of this formula, so none was compared.", "The gap in r²SCAN is typically 20 to 30% too narrow, by our tests."], "structure": {"cell": {"a": 9.187, "b": 6.056, "c": 9.042}, "sites": [["Cs", "4c", 0.0203, 0.25, 0.1733], ["Hg", "4c", 0.1689, 0.25, 0.602], ["P", "4c", 0.3157, 0.25, 0.902], ["O", "4c", 0.356, 0.25, 0.7319], ["O", "4c", 0.4635, 0.25, 0.9883], ["O", "8d", 0.2311, 0.0408, 0.9401]], "relaxed_in": "r²SCAN", "before_relaxation": {"source": "a guess, made by putting other elements into another crystal's structure, and relaxing or resizing it with learned potentials", "space_group": "Pnma", "cell": {"a": 9.157, "b": 6.086, "c": 9.019}, "sites": [["Cs", "4c", 0.0168, 0.25, 0.1733], ["Hg", "4c", 0.1691, 0.25, 0.605], ["P", "4c", 0.3157, 0.25, 0.904], ["O", "4c", 0.3576, 0.25, 0.7334], ["O", "4c", 0.4644, 0.25, 0.9896], ["O", "8d", 0.23, 0.0422, 0.9413]]}}, "values": {"formation_energy_eV_per_atom": -1.912, "energy_above_hull_meV_per_atom": 0, "cohesive_energy_eV_per_atom": 4.18, "band_gap_eV": 2.94, "gap_is_direct": false, "least_direct_gap_eV": 3.01, "density_g_per_cm3": 5.66, "volume_Å3_per_atom": 17.97, "magnetic_order": "none", "formation_energy_with_spin_orbit_eV_per_atom": -1.911, "band_gap_with_spin_orbit_eV": 2.93, "least_direct_gap_with_spin_orbit_eV": 3.02, "dimensions_of_bonding": 3, "is_polar": false, "nearest_neighbours_Å": {"P–O": 1.53, "Hg–O": 2.06, "Cs–O": 3.08}, "neighbours": {"Cs": "9 O (7 at 3.08 to 3.28 and 2 at 3.76 Å) [1 more O at 3.96 Å]", "Hg": "4 O (1 at 2.06, 1 at 2.08 and 2 at 2.47 Å, the nearest two 169° apart) [HgO₄, with angles of 91, 92, 96 and 169°]", "P": "4 O (2 at 1.53, 1 at 1.57 and 1 at 1.58 Å)", "O1": "1 P at 1.58 Å, 1 Hg at 2.08 Å (P–O–Hg 111°) and 2 Cs at 3.28 Å", "O2": "1 P at 1.57 Å, 1 Hg at 2.06 Å (P–O–Hg 127°) and 1 Cs at 3.10 Å", "O3": "1 P at 1.53 Å, 1 Hg at 2.47 Å (P–O–Hg 122°) and 3 Cs (1 at 3.08, 1 at 3.13 and 1 at 3.76 Å)"}, "shortest_distances_of_other_pairs_Å": {"Cs–P": 3.66}, "lowest_mixture_of_other_formulas": [{"formula": "CsPO3", "space_group": "P2_1/c", "share_of_atoms": 0.714, "formation_energy_eV_per_atom": -2.452, "structure_is_from": "the Materials Project"}, {"formula": "HgO", "space_group": "Pnma", "share_of_atoms": 0.286, "formation_energy_eV_per_atom": -0.403, "structure_is_from": "the Materials Project"}], "energy_above_that_mixture_meV_per_atom": -45}, "notes_on_the_results": {"notes": ["Through its 4 O, Hg shares corners with 4 P. Through its 4 O, P shares corners with 4 Hg. That count leaves out Cs.", "The formation energy is relative to bcc Cs, solid Hg, black P (measured enthalpies usually start from red P or else from white P, which lies higher) and O₂ molecules.", "The relaxed crystal is itself among the listed phases, one built by analogy with a form of CsPbPO₄.", "No moments survive from a start with parallel spins.", "The band gap is indirect, from a point near k = (0, 0.28, 0) to Γ. At their nearest, the two edges' k-points lie 0.29 Å⁻¹ apart. The least direct gap lies at Γ. Here k is in the reciprocal axes of the conventional cell."]}, "run_times": {"relaxation_and_ground_state": ["The learned potential PET-MAD, first guess at the structure, which DFT may not use (28 atoms): 14 s on 4 vCPUs (Intel Xeon).", "r²SCAN single point, 2 runs (28 atoms): 21 s (24 k-points, spin-polarised) and 40 s (16 k-points) on 4 vCPUs (Intel Xeon).", "r²SCAN single point (28 atoms, 72 k-points): 13 s on 16 vCPUs (Intel Xeon).", "r²SCAN relaxation (28 atoms, 24 k-points, 6 steps): 10 s on 16 vCPUs (Intel Xeon).", "r²SCAN single point with band energies, 2 runs (28 atoms, 24 k-points): 10 s (bands at 11 k-points) and 14 s (bands at 58 k-points) on 16 vCPUs (Intel Xeon).", "r²SCAN single point with band energies (28 atoms, 24 k-points, bands at 7 k-points): 22 s on 4 vCPUs (Intel Xeon).", "r²SCAN+SOC single point with band energies (28 atoms, 16 k-points, bands at 14 k-points): 21 s on 16 vCPUs (Intel Xeon).", "Together these used 25 vCPU-minutes."]}}